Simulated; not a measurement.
{"formula": "Si", "space_group": "Fd-3m", "property": "the optical frequencies, with the atoms that move in each", "method": {"name": "lattice dynamics at Γ, starting from the crystal as relaxed in optB86b-vdW", "program": "VASP 6.6.1", "run_in": "optB86b-vdW", "as_run": ["VASP calculated the vibrations at Γ from displacements in optB86b-vdW, for the relaxed crystal."], "in_general": "The harmonic frequencies at the zone centre of the primitive cell are calculated in the ground state's own method and magnetic order, for a metal or an insulator. They leave out the longitudinal shift, anharmonicity and the rest of the zone, so they can't show that a crystal is stable. Against 15 or more crystals' measurements, r²SCAN's and HSE06's highest frequency was typically 2 or 3% off, more if soft. Our DFT code gives the force constants, or VASP the forces on displaced atoms, from which our own scripts take them. The scripts impose the crystal's symmetry and the acoustic sum rule, and find the modes."}, "notes": ["VASP calculated the vibrations at Γ from displacements in optB86b-vdW, for the relaxed crystal."], "structure": {"origin_choice": 2, "cell": {"a": 5.457}, "sites": [["Si", "8a", 0.125, 0.125, 0.125]], "relaxed_in": "optB86b-vdW", "starting_structure": "a measured one from the Crystallography Open Database"}, "values": {"lowest_optical_vibration_at_Γ_in_cm⁻¹": 506, "highest_vibration_at_Γ_without_the_longitudinal_shift_in_cm⁻¹": 506}, "notes_on_the_results": {"notes": ["Optical vibrations at Γ in cm⁻¹: 506 (×3).", "The root mean square of all the frequencies at Γ, with the three acoustic ones as zero, is 358 cm⁻¹."]}, "run_times": {"this_calculation": ["VASP, optB86b-vdW forces in one displaced cell for Γ phonons (2 atoms, 7×7×7 k-mesh): 23 s on 16 vCPUs (AMD EPYC)."]}}